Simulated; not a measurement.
{"formula": "KNaCeF6", "space_group": "P-3", "property": "spin–orbit splittings at the band edges", "method": {"name": "r²SCAN with spin–orbit coupling", "program": "dft", "known_error": "In our tests on 11 semiconductors with no atom heavier than tellurium, r²SCAN's split-off energies were typically 5% under the measured ones (in Carrier and Wei, arXiv:cond-mat/0403409), while its gaps are usually too narrow, and its spin splittings have had only one test against measurement (Sakano et al., arXiv:1205.3005)."}, "notes": ["The bands, and so the gap, were made self-consistent with spin–orbit coupling, with no atom moved.", "The crystal has an inversion, which with time reversal keeps every level twofold, so no band's spins are split.", "Coordinates of k are in the reciprocal axes of the conventional cell.", "The remaining notes are on the crystal's structure and ground state.", "The gap of a halide in r²SCAN is typically 25 to 35% too narrow, by our tests."], "structure": {"cell": {"a": 6.22, "c": 7.673}, "sites": [["K", "2d", "1/3", "2/3", 0.112], ["Na", "2c", 0, 0, 0.2802], ["Ce", "2d", "1/3", "2/3", 0.6196], ["F", "6g", 0.0804, 0.39, 0.404], ["F", "6g", 0.1108, 0.3853, 0.8186]], "relaxed_in": "r²SCAN", "starting_structure": "a guess, made by putting other elements into another crystal's structure, and relaxing or resizing it with learned potentials"}, "values": {"r²SCAN_gap_without_the_coupling_eV": 2.82, "r²SCAN_gap_with_the_coupling_eV": 2.71, "valence_top_at": "near k = (0.23, 0.31, 0.46)", "conduction_bottom_at": "Γ", "valence_spin_splitting_meV": 0, "valence_spin_splitting_coefficient_α_eV_Å": 0, "conduction_spin_splitting_meV": 0, "conduction_spin_splitting_coefficient_α_eV_Å": 0}, "ground_state": {"method": "r²SCAN", "program": "dft", "energy_above_hull_meV_per_atom": 0, "magnetic_order": "none"}, "notes_on_the_results": {"notes": ["Without the coupling, neither edge is a threefold level that lies clear of the other bands, so no split-off energy is given."]}, "run_times": {"this_property": ["r²SCAN+SOC single point with band energies (18 atoms, 36 k-points, with a search for the band edges over many further k-points): 21 s on 16 vCPUs (Intel Xeon)."]}}